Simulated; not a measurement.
{"material": "Ba₀.₅Sr₀.₅ZrO₃/SrSnO₃ on Ba₀.₅Sr₀.₅ZrO₃(001)", "family": "junctions of perovskite oxides", "design": {"substrate": "Ba0.5Sr0.5ZrO3", "face": "001", "first": "Ba0.5Sr0.5ZrO3", "second": "SrSnO3"}, "junction": "Ba₀.₅Sr₀.₅ZrO₃/SrSnO₃ on Ba₀.₅Sr₀.₅ZrO₃(001)", "structure": "perovskite", "substrate": "Ba₀.₅Sr₀.₅ZrO₃", "face": "(001)", "method": {"program": "dft", "version": "0.2.0 for most permittivities and relaxations of superlattices", "settings": "PAW at 520 eV. Each layer is relaxed in r²SCAN as a strained bulk crystal. Its band edges are those of a dielectric-dependent hybrid, which is PBE0 with its share of exact exchange set once to the inverse of the layer's electronic permittivity in r²SCAN. r²SCAN adds the shifts from a finer k-mesh and from spin–orbit coupling. The potentials at the atoms of an r²SCAN superlattice line up the two layers, whose middles are held while the interfaces relax, and the barriers are the mean of its two interfaces'."}, "check_against_measurements": {"summary": "The barrier for holes was compared with five measured junctions (Schafranek et al., 2011; Treske et al., 2015; Baniecki et al., 2017; Kim et al., 2019; Hoffmann et al., 2026), which are too few for a verdict. Two of the five are photoemission values that their authors think 0.3 and 0.4 eV too small, and two more junctions were left out since laboratories disagree. Its mean error was 0.58 eV in a value, more than the measured values' mean size of 0.34 eV, and 0.43 eV in a change between two junctions, which beats predicting no change (0.73 eV) only through one of the five. Two barriers calculated as 1.1 eV were measured as 0.16 and 0.30 eV, and one calculated as −0.54 eV as 0.15 eV. HSE06, which hadn't been chosen beforehand, did better on the same five, with 0.37 eV in a value and 0.16 eV in a change. The barrier for electrons did worse than predicting no change, with a mean error of 1.2 eV on six junctions, whose values were derived from valence offsets and gaps, or from tunnelling fits that their authors call underestimates (Kim et al., 2017 and 2019; Cho et al., 2021). Alloys and the gaps are unchecked.", "properties": {"barrier for holes": {"bar": "missed, with too few cases, an error in a change of 0.43 eV, against a bar of 0.35 and 0.73 for predicting no change, and an error in a value of 0.58 eV, against a bar of 0.17", "least_change_taken_as_resolved": "0.75 eV"}}, "failed": {"barrier for electrons": "an error in a change of 0.83 eV, against a bar of 0.13 and 0.27 for predicting no change"}}, "warnings": "An alloy is one small ordered cell, the interfaces are undoped, and the atoms don't vibrate. Whether a layer could be grown, or would relax its strain, separate or take another structure, is untested. Each bulk layer keeps a centre of inversion, so a ferroelectric is calculated unpolarised. The superlattice's free planes can polarise. In five junctions with a titanate, barring their moves in the plane changed the r²SCAN line-up by up to 0.05 eV. Relaxed in the DFT code's r²SCAN, eleven alloys' lattice constants lay from 0.1% below to 0.8% above the interpolated ones, so an alloy's strains can be out by that much. Two B cations in equal amounts are in rock-salt order, whose gap may be far from a random alloy's. The layers share an AO plane at one interface and a BO₂ plane at the other, and the barriers are the mean of the two. Those planes leave no charge even where the cations' valences differ, so any electron gas is left out.", "definitions": "The barrier for electrons is the second layer's conduction edge less the first's, and that for holes is the first's valence edge less the second's. Of the four methods, the last is the result, and the only one that the check against measurements speaks of. The substrate only sets the lattice in the plane. Strain is positive under tension, against a lattice that in an alloy is interpolated linearly between calculated ones.", "barriers_from_the_first_layer_into_the_second_eV": {"r²SCAN": {"electrons": -1.647, "holes": -0.045}, "HSE06": {"electrons": -1.836, "holes": 0.043}, "dielectric-dependent hybrid": {"electrons": -1.827, "holes": 0.133}, "that hybrid with spin–orbit coupling": {"electrons": -1.816, "holes": 0.134}}, "calculated_alignment": "staggered (type II)", "layers": [{"material": "Ba₀.₅Sr₀.₅ZrO₃", "is_an_ordered_model_of_an_alloy": true, "strains_along_the_cell_vectors_in_the_plane_percent": [0.0, 0.0], "principal_strains_in_the_plane_percent": [0.0, 0.0], "strain_along_the_growth_percent": 0.06, "mean_bonds_A": {"Zr–O": 2.102}, "mean_B_O_B_angles_degrees": {"in the plane": 164.9, "across the plane": 162.2}, "electronic_permittivity_r2scan": 4.37, "share_of_exact_exchange": 0.229, "orbitals_of_the_edges_r2scan": {"valence": {"O 2p": 0.995}, "conduction": {"O 2p": 0.019, "Zr 4d": 0.981}}, "gap_eV": {"r²SCAN": 3.962, "HSE06": 4.942, "dielectric-dependent hybrid": 5.503, "that hybrid with spin–orbit coupling": 5.496}, "structure_before_relaxing_A": {"symbols": ["O", "O", "O", "O", "O", "O", "O", "O", "O", "O", "O", "O", "Zr", "Zr", "Zr", "Zr", "Ba", "Sr", "Ba", "Sr"], "cell": [[5.88, 0.0, 0.0], [0.0, 5.88, 0.0], [0.0, 0.0, 8.315]], "positions": [[1.323, 1.617, -0.207889], [4.263, 1.323, 0.207889], [1.617, 4.557, -0.207889], [4.557, 4.263, 0.207889], [0.29398, 0.0, 2.07875], [2.64602, 2.94, 2.07875], [1.323, 1.617, 4.365389], [4.263, 1.323, 3.949611], [1.617, 4.557, 4.365389], [4.557, 4.263, 3.949611], [-0.29398, 0.0, 6.23625], [3.23398, 2.94, 6.23625], [0.0, 0.0, 0.0], [2.94, 2.94, 0.0], [0.0, 0.0, 4.1575], [2.94, 2.94, 4.1575], [2.94, 0.0, 2.07875], [0.0, 2.94, 2.07875], [2.94, 0.0, 6.23625], [0.0, 2.94, 6.23625]]}, "structure_after_relaxing_A": {"symbols": ["O", "O", "O", "O", "O", "O", "O", "O", "O", "O", "O", "O", "Zr", "Zr", "Zr", "Zr", "Ba", "Sr", "Ba", "Sr"], "cell": [[5.88, 0.0, 0.0], [0.0, 5.88, 0.0], [0.0, 0.0, 8.320197]], "positions": [[1.317012, 1.623111, 8.009708], [4.28712, 1.347071, 0.016432], [1.59288, 4.532929, 8.303765], [4.562988, 4.256889, 0.31049], [0.19036, 0.260684, 2.080049], [2.66041, 2.770754, 2.080049], [1.317012, 1.623111, 4.470588], [4.28712, 1.347071, 4.143666], [1.59288, 4.532929, 4.176531], [4.562988, 4.256889, 3.849609], [5.68964, -0.260684, 6.240148], [3.21959, 3.109246, 6.240148], [-0.0, 0.0, 0.0], [2.94, 2.94, 0.0], [-0.0, 0.0, 4.160099], [2.94, 2.94, 4.160099], [2.973839, -0.037858, 2.080049], [0.04329, 2.884659, 2.080049], [2.906161, 0.037858, 6.240148], [-0.04329, 2.995341, 6.240148]]}}, {"material": "SrSnO₃", "is_an_ordered_model_of_an_alloy": false, "strains_along_the_cell_vectors_in_the_plane_percent": [2.74, 2.74], "principal_strains_in_the_plane_percent": [2.74, 2.74], "strain_along_the_growth_percent": -1.91, "mean_bonds_A": {"Sn–O": 2.085}, "mean_B_O_B_angles_degrees": {"in the plane": 160.3, "across the plane": 154.5}, "electronic_permittivity_r2scan": 4.1, "share_of_exact_exchange": 0.244, "orbitals_of_the_edges_r2scan": {"valence": {"O 2p": 0.992, "Sr 4p": 0.005}, "conduction": {"O 2s": 0.218, "O 2p": 0.241, "Sn 5s": 0.443, "Sr 4s": 0.007, "Sr 5s": 0.091}}, "gap_eV": {"r²SCAN": 2.27, "HSE06": 3.149, "dielectric-dependent hybrid": 3.81, "that hybrid with spin–orbit coupling": 3.814}, "structure_before_relaxing_A": {"symbols": ["O", "O", "O", "O", "O", "O", "O", "O", "O", "O", "O", "O", "Sn", "Sn", "Sn", "Sn", "Sr", "Sr", "Sr", "Sr"], "cell": [[5.88, 0.0, 0.0], [0.0, 5.88, 0.0], [0.0, 0.0, 7.96363]], "positions": [[1.323, 1.617, -0.19908], [4.263, 1.323, 0.19908], [1.617, 4.557, -0.19908], [4.557, 4.263, 0.19908], [0.294017, 0.0, 1.990907], [2.645983, 2.94, 1.990907], [1.323, 1.617, 4.180894], [4.263, 1.323, 3.782735], [1.617, 4.557, 4.180894], [4.557, 4.263, 3.782735], [-0.294017, 0.0, 5.972722], [3.234017, 2.94, 5.972722], [0.0, 0.0, 0.0], [2.94, 2.94, 0.0], [0.0, 0.0, 3.981815], [2.94, 2.94, 3.981815], [2.94, 0.0, 1.990907], [0.0, 2.94, 1.990907], [2.94, 0.0, 5.972722], [0.0, 2.94, 5.972722]]}, "structure_after_relaxing_A": {"symbols": ["O", "O", "O", "O", "O", "O", "O", "O", "O", "O", "O", "O", "Sn", "Sn", "Sn", "Sn", "Sr", "Sr", "Sr", "Sr"], "cell": [[5.88, 0.0, 0.0], [0.0, 5.88, 0.0], [0.0, 0.0, 7.93965]], "positions": [[1.326332, 1.611279, 7.639762], [4.266332, 1.328721, 0.299888], [1.613668, 4.551279, 7.639762], [4.553668, 4.268721, 0.299888], [0.437988, 0.09704, 1.984913], [2.502012, 3.03704, 1.984913], [1.326332, 1.611279, 4.269713], [4.266332, 1.328721, 3.669937], [1.613668, 4.551279, 4.269713], [4.553668, 4.268721, 3.669937], [5.442012, -0.09704, 5.954738], [3.377988, 2.84296, 5.954738], [0.0, 0.0, 0.0], [2.94, 2.94, 0.0], [0.0, 0.0, 3.969825], [2.94, 2.94, 3.969825], [2.972903, -0.14953, 1.984913], [-0.032903, 2.79047, 1.984913], [2.907097, 0.14953, 5.954738], [0.032903, 3.08953, 5.954738]]}}], "superlattice": {"thicknesses_A": {"Ba₀.₅Sr₀.₅ZrO₃": 22.9, "SrSnO₃": 25.8}, "atoms_held": [1, 3, 6, 8, 11, 14, 17, 20, 23, 26, 29, 31, 34, 36, 39, 42, 45, 48, 51, 53, 56, 59, 63, 66, 70, 73, 76, 79, 82, 85, 89, 92, 95, 98, 102, 105, 108, 111, 115, 118], "structure_before_relaxing_A": {"symbols": ["O", "O", "O", "O", "O", "O", "O", "O", "O", "O", "O", "O", "O", "O", "O", "O", "O", "O", "O", "O", "O", "O", "O", "O", "O", "O", "O", "O", "O", "O", "O", "O", "O", "Zr", "Zr", "Zr", "Zr", "Zr", "Zr", "Zr", "Zr", "Zr", "Zr", "Zr", "Ba", "Ba", "Ba", "Sr", "Sr", "Sr", "Ba", "Ba", "Sr", "Sr", "Sr", "O", "O", "O", "O", "O", "O", "O", "O", "O", "O", "O", "O", "O", "O", "O", "O", "O", "O", "O", "O", "O", "O", "O", "O", "O", "O", "O", "O", "O", "O", "O", "O", "O", "O", "O", "O", "O", "O", "O", "Sn", "Sn", "Sn", "Sn", "Sn", "Sn", "Sn", "Sn", "Sn", "Sn", "Sn", "Sn", "Sn", "Sr", "Sr", "Sr", "Sr", "Sr", "Sr", "Sr", "Sr", "Sr", "Sr", "Sr", "Sr", "Sr"], "cell": [[5.88, 0.0, 0.0], [0.0, 5.88, 0.0], [0.0, 0.0, 48.684404]], "positions": [[1.317012, 1.623111, 48.373915], [1.317012, 1.623111, 8.009708], [1.317012, 1.623111, 16.329905], [4.28712, 1.347071, 8.336629], [4.28712, 1.347071, 16.656826], [1.59288, 4.532929, 48.667972], [1.59288, 4.532929, 8.303765], [1.59288, 4.532929, 16.623962], [4.562988, 4.256889, 8.630687], [4.562988, 4.256889, 16.950884], [0.19036, 0.260684, 2.080049], [0.19036, 0.260684, 10.400246], [0.19036, 0.260684, 18.720443], [2.66041, 2.770754, 2.080049], [2.66041, 2.770754, 10.400246], [2.66041, 2.770754, 18.720443], [1.317012, 1.623111, 4.470588], [1.317012, 1.623111, 12.790785], [1.317012, 1.623111, 21.110982], [4.28712, 1.347071, 4.143666], [4.28712, 1.347071, 12.463863], [4.28712, 1.347071, 20.78406], [1.59288, 4.532929, 4.176531], [1.59288, 4.532929, 12.496728], [1.59288, 4.532929, 20.816925], [4.562988, 4.256889, 3.849609], [4.562988, 4.256889, 12.169806], [4.562988, 4.256889, 20.490003], [5.68964, 5.619316, 6.240148], [5.68964, 5.619316, 14.560345], [3.21959, 3.109246, 6.240148], [3.21959, 3.109246, 14.560345], [3.21959, 3.109246, 22.880542], [0.0, 0.0, -0.0], [0.0, 0.0, 8.320197], [0.0, 0.0, 16.640394], [2.94, 2.94, 8.320197], [2.94, 2.94, 16.640394], [0.0, 0.0, 4.160099], [0.0, 0.0, 12.480296], [0.0, 0.0, 20.800493], [2.94, 2.94, 4.160099], [2.94, 2.94, 12.480296], [2.94, 2.94, 20.800493], [2.973839, 5.842142, 2.080049], [2.973839, 5.842142, 10.400246], [2.973839, 5.842142, 18.720443], [0.04329, 2.884659, 2.080049], [0.04329, 2.884659, 10.400246], [0.04329, 2.884659, 18.720443], [2.906161, 0.037858, 6.240148], [2.906161, 0.037858, 14.560345], [5.83671, 2.995341, 6.240148], [5.83671, 2.995341, 14.560345], [5.83671, 2.995341, 22.880542], [1.326332, 1.611279, 24.565566], [1.326332, 1.611279, 32.505216], [1.326332, 1.611279, 40.444866], [4.266332, 1.328721, 25.165342], [4.266332, 1.328721, 33.104992], [4.266332, 1.328721, 41.044642], [4.266332, 1.328721, 0.299888], [1.613668, 4.551279, 24.565566], [1.613668, 4.551279, 32.505216], [1.613668, 4.551279, 40.444866], [4.553668, 4.268721, 25.165342], [4.553668, 4.268721, 33.104992], [4.553668, 4.268721, 41.044642], [4.553668, 4.268721, 0.299888], [0.437988, 0.09704, 26.850367], [0.437988, 0.09704, 34.790017], [0.437988, 0.09704, 42.729667], [2.502012, 3.03704, 26.850367], [2.502012, 3.03704, 34.790017], [2.502012, 3.03704, 42.729667], [1.326332, 1.611279, 29.135167], [1.326332, 1.611279, 37.074817], [1.326332, 1.611279, 45.014467], [4.266332, 1.328721, 28.535391], [4.266332, 1.328721, 36.475041], [4.266332, 1.328721, 44.414691], [1.613668, 4.551279, 29.135167], [1.613668, 4.551279, 37.074817], [1.613668, 4.551279, 45.014467], [4.553668, 4.268721, 28.535391], [4.553668, 4.268721, 36.475041], [4.553668, 4.268721, 44.414691], [5.442012, 5.78296, 22.880542], [5.442012, 5.78296, 30.820192], [5.442012, 5.78296, 38.759842], [5.442012, 5.78296, 46.699492], [3.377988, 2.84296, 30.820192], [3.377988, 2.84296, 38.759842], [3.377988, 2.84296, 46.699492], [-0.0, 0.0, 24.865454], [-0.0, 0.0, 32.805104], [-0.0, 0.0, 40.744754], [2.94, 2.94, 24.865454], [2.94, 2.94, 32.805104], [2.94, 2.94, 40.744754], [2.94, 2.94, -0.0], [-0.0, 0.0, 28.835279], [-0.0, 0.0, 36.774929], [-0.0, 0.0, 44.714579], [2.94, 2.94, 28.835279], [2.94, 2.94, 36.774929], [2.94, 2.94, 44.714579], [2.972903, 5.73047, 26.850367], [2.972903, 5.73047, 34.790017], [2.972903, 5.73047, 42.729667], [5.847097, 2.79047, 26.850367], [5.847097, 2.79047, 34.790017], [5.847097, 2.79047, 42.729667], [2.907097, 0.14953, 22.880542], [2.907097, 0.14953, 30.820192], [2.907097, 0.14953, 38.759842], [2.907097, 0.14953, 46.699492], [0.032903, 3.08953, 30.820192], [0.032903, 3.08953, 38.759842], [0.032903, 3.08953, 46.699492]]}, "structure_after_relaxing_A": {"symbols": ["O", "O", "O", "O", "O", "O", "O", "O", "O", "O", "O", "O", "O", "O", "O", "O", "O", "O", "O", "O", "O", "O", "O", "O", "O", "O", "O", "O", "O", "O", "O", "O", "O", "Zr", "Zr", "Zr", "Zr", "Zr", "Zr", "Zr", "Zr", "Zr", "Zr", "Zr", "Ba", "Ba", "Ba", "Sr", "Sr", "Sr", "Ba", "Ba", "Sr", "Sr", "Sr", "O", "O", "O", "O", "O", "O", "O", "O", "O", "O", "O", "O", "O", "O", "O", "O", "O", "O", "O", "O", "O", "O", "O", "O", "O", "O", "O", "O", "O", "O", "O", "O", "O", "O", "O", "O", "O", "O", "O", "Sn", "Sn", "Sn", "Sn", "Sn", "Sn", "Sn", "Sn", "Sn", "Sn", "Sn", "Sn", "Sn", "Sr", "Sr", "Sr", "Sr", "Sr", "Sr", "Sr", "Sr", "Sr", "Sr", "Sr", "Sr", "Sr"], "cell": [[5.88, 0.0, 0.0], [0.0, 5.88, 0.0], [0.0, 0.0, 48.684404]], "positions": [[1.430798, 1.547222, 48.428068], [1.317012, 1.623111, 8.009708], [1.31844, 1.617502, 16.343404], [4.28712, 1.347071, 8.336629], [4.298252, 1.359985, 16.717016], [1.58351, 4.487102, 48.499193], [1.59288, 4.532929, 8.303765], [1.591015, 4.532083, 16.569586], [4.562988, 4.256889, 8.630687], [4.555576, 4.258396, 16.945866], [0.250766, 0.159478, 2.095334], [0.19036, 0.260684, 10.400246], [0.244351, 0.192739, 18.728724], [2.600583, 2.872223, 2.070732], [2.66041, 2.770754, 10.400246], [2.604987, 2.867672, 18.733796], [1.313493, 1.619257, 4.455322], [1.317012, 1.623111, 12.790785], [1.327842, 1.63732, 21.096639], [4.292466, 1.355588, 4.070588], [4.28712, 1.347071, 12.463863], [4.274039, 1.330226, 20.653316], [1.588122, 4.530362, 4.25891], [1.59288, 4.532929, 12.496728], [1.658715, 4.595365, 21.033573], [4.554382, 4.255157, 3.869031], [4.562988, 4.256889, 12.169806], [4.619811, 4.225917, 20.497431], [5.666255, 5.639166, 6.245362], [5.68964, 5.619316, 14.560345], [3.229757, 3.079046, 6.233748], [3.21959, 3.109246, 14.560345], [3.33401, 2.912086, 22.862023], [0.009634, 0.012116, 0.029518], [0.0, 0.0, 8.320197], [0.000708, -0.01686, 16.645373], [2.94, 2.94, 8.320197], [2.926667, 2.942639, 16.644435], [-0.003484, -0.014172, 4.166846], [0.0, 0.0, 12.480296], [0.005429, 0.020091, 20.813968], [2.925173, 2.943143, 4.156393], [2.94, 2.94, 12.480296], [2.959508, 2.957861, 20.809535], [2.961688, 5.833581, 2.070089], [2.973839, 5.842142, 10.400246], [2.971151, 5.829364, 18.735666], [-0.012865, 2.850777, 2.093427], [0.04329, 2.884659, 10.400246], [0.006125, 2.835829, 18.705162], [2.909026, 0.043755, 6.24025], [2.906161, 0.037858, 14.560345], [5.841371, 3.000698, 6.237154], [5.83671, 2.995341, 14.560345], [5.910208, 3.074284, 22.848316], [1.323966, 1.611276, 24.529139], [1.326332, 1.611279, 32.505216], [1.324035, 1.610962, 40.440626], [4.258255, 1.316811, 25.123522], [4.266332, 1.328721, 33.104992], [4.264029, 1.322884, 41.044588], [4.368136, 1.429283, 0.217099], [1.619035, 4.555973, 24.553972], [1.613668, 4.551279, 32.505216], [1.616723, 4.55182, 40.448933], [4.558696, 4.261222, 25.168949], [4.553668, 4.268721, 33.104992], [4.557353, 4.263238, 41.044451], [4.52958, 4.29177, 0.323753], [0.436707, 0.110242, 26.837443], [0.437988, 0.09704, 34.790017], [0.439362, 0.105504, 42.727221], [2.502058, 3.024294, 26.83818], [2.502012, 3.03704, 34.790017], [2.50024, 3.023391, 42.730462], [1.323628, 1.612921, 29.130958], [1.326332, 1.611279, 37.074817], [1.332745, 1.600458, 45.028765], [4.263307, 1.323896, 28.527841], [4.266332, 1.328721, 36.475041], [4.259192, 1.3167, 44.43908], [1.618295, 4.553722, 29.121486], [1.613668, 4.551279, 37.074817], [1.614757, 4.545059, 45.008644], [4.558051, 4.263737, 28.526984], [4.553668, 4.268721, 36.475041], [4.553065, 4.259234, 44.398721], [5.488786, 5.759094, 22.858972], [5.444848, 5.781336, 30.815743], [5.442012, 5.78296, 38.759842], [5.493057, 5.773635, 46.685647], [3.37597, 2.843839, 30.81601], [3.377988, 2.84296, 38.759842], [3.368982, 2.912072, 46.704368], [-0.002043, -0.010353, 24.849416], [0.0, 0.0, 32.805104], [0.000149, -0.002118, 40.743101], [2.943264, 2.942434, 24.850617], [2.94, 2.94, 32.805104], [2.939754, 2.936219, 40.74584], [2.957858, 2.943336, 0.035287], [0.000727, -0.001201, 28.826563], [0.0, 0.0, 36.774929], [0.000583, -0.015494, 44.706065], [2.940298, 2.937963, 28.826985], [2.94, 2.94, 36.774929], [2.940574, 2.933777, 44.718952], [2.973516, 5.727902, 26.83731], [2.972903, 5.73047, 34.790017], [2.973342, 5.723458, 42.729684], [5.848065, 2.78211, 26.838404], [5.847097, 2.79047, 34.790017], [5.847557, 2.782668, 42.730211], [2.915699, 0.154596, 22.872328], [2.907072, 0.149441, 30.815547], [2.907097, 0.14953, 38.759842], [2.926869, 0.11948, 46.680942], [0.032855, 3.089639, 30.816172], [0.032903, 3.08953, 38.759842], [0.032886, 3.049321, 46.719931]]}}, "run_times": ["r²SCAN relaxation of a strained layer in the DFT code, 4 runs (20 atoms): 30 to 104 s each on 16 vCPUs (AMD EPYC, Intel Xeon).", "r²SCAN bands and permittivity of a strained layer in the DFT code, 2 runs (20 atoms): 61 to 72 s each on 16 vCPUs (AMD EPYC).", "r²SCAN, HSE06, dielectric-dependent hybrid and spin–orbit levels of a strained layer in the DFT code, 2 runs (20 atoms): 147 to 184 s each on 16 vCPUs (AMD EPYC).", "r²SCAN relaxation of the superlattice (120 atoms): 212 s on 16 vCPUs (AMD EPYC)."]}